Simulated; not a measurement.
{"formula": "PbTe", "space_group": "P6_3/mmc", "property": "lattice thermal conductivity", "of": {"temperature_K": 600}, "method": {"name": "the phonons' Boltzmann equation with three-phonon, four-phonon and isotope scattering, and wave-like tunnelling between branches, on forces from r²SCAN+rVV10", "program": "The DFT code, phono3py 4.13 and FourPhonon 1.3, with our own scripts for the force constants", "known_error": "In our tests near 300 K, some in PBEsol, crystals that were too anharmonic for this method or had imaginary modes came out at 0.3 to 4 times the measured value."}, "notes": ["Wavevectors q are in the reciprocal axes of the conventional cell.", "The vibrations are calculated without spin–orbit coupling, which can shift them with such heavy atoms.", "The remaining notes are on the crystal's structure and ground state.", "Without spin–orbit coupling, the gap in r²SCAN+rVV10 of a compound of Pb, Bi or Po can be far wider than the real one, as it is in PbTe and Bi₂Te₃.", "With spin–orbit coupling a gap in r²SCAN+rVV10 is usually too narrow, so it needn't be nearer the real one than the gap without."], "caution": "Some of these results are doubtful; see the notes after them.", "structure": {"cell": {"a": 4.503, "c": 7.903}, "sites": [["Pb", "2a", 0, 0, 0], ["Te", "2c", "1/3", "2/3", 0.25]], "relaxed_in": "r²SCAN+rVV10", "starting_structure": "a calculated one from the Materials Project"}, "values": {"conductivity_W_per_m_K": null}, "ground_state": {"method": "r²SCAN+rVV10", "program": "dft", "energy_above_hull_meV_per_atom": 44, "magnetic_order": "none"}, "notes_on_the_results": {"notes": ["The conductivity isn't settled, since in displacements as large as thermal motion's at 600 K the cubic forces are 37.3% of the harmonic ones, and we trust force constants of the lattice at rest only up to 30%. The fitted force constants give no imaginary phonon.", "Its phonons' widths are on average 20.9% of their frequencies, counting none as over 100%, where we trust this perturbation theory only up to 8%. The solution itself came to 0.49 W/(m K), as a mean over directions. That and the figures below may be far off, and count as no values. In our tests, crystals that were too anharmonic mostly came out at 0.4 to 0.9 times their measured conductivities, but CuI at 4 times. The force constants were fitted to the forces in 84 randomly displaced supercells, with Born charges found by perturbation theory with r²SCAN.", "By direction, the solution came to 0.42 W/(m K) in the plane of a and b, and 0.62 along c.", "The heat capacity is 1.19 MJ/(m³ K). In displacements as large as classical thermal motion's, the cubic forces are 37% of the harmonic ones. The strongest bonds set that figure, which says little of a loosely held atom. Over all the modes, most of which carry little heat, the phonons' widths are on average 20.9% of their frequencies. Four-phonon collisions make 22% of the scattering of those that carry the heat.", "Half of the heat is carried by phonons below 27 cm⁻¹, and nine tenths below 78, in a spectrum that reaches 123. Half is carried by free paths of over 2.8 nm, in modes that hold 1.9% of the heat capacity. Half is carried by phonons that are faster than 1.2 km/s, and half by those that live longer than 2.0 ps. These medians follow whichever modes still carry the heat, so more scattering can raise them.", "By frequency, in steps of 10 cm⁻¹ from zero, the shares of the heat are 18, 22, 15, 12, 6, 7, 5, 7 and 5%, with 4% above 90. By branch, counted from the lowest at each wavevector, the first 6 carry 40, 14, 14, 2, 9 and 5%, and the other 6 together 17%.", "These are the 8 modes with the largest shares of the heat on this mesh of 3,971 wavevectors, each with its number of equivalent wavevectors, its frequency, speed and lifetime, and their joint share: branch 1 at q = (1/19, 0, 0), ×6, 5 cm⁻¹, 1.1 km/s, 240 ps, 8.0%; branch 1 at q = (1/19, 0, 1/11), ×12, 7 cm⁻¹, 1.2 km/s, 83 ps, 5.7%; branch 3 at q = (1/19, 0, 0), ×6, 12 cm⁻¹, 2.6 km/s, 18 ps, 3.4%; branch 3 at q = (1/19, 0, 1/11), ×12, 20 cm⁻¹, 3.3 km/s, 4.2 ps, 2.0%; branch 1 at q = (1/19, 1/19, 0), ×6, 9 cm⁻¹, 1.2 km/s, 67 ps, 1.8%; branch 2 at q = (1/19, 0, 1/11), ×12, 10 cm⁻¹, 1.8 km/s, 10 ps, 1.6%; branch 1 at q = (1/19, 0, 2/11), ×12, 13 cm⁻¹, 2.0 km/s, 10 ps, 1.5%; branch 3 at q = (0, 0, 1/11), ×2, 12 cm⁻¹, 3.1 km/s, 14 ps, 1.1%. The modes nearest Γ also stand for the longer waves that the mesh misses, so their shares, and those of the lowest frequencies, depend on the mesh. The four-phonon rates are sampled at random, so the lifetime and share of a mode that is scattered mostly that way can be far off.", "It would be 21% higher without four-phonon scattering, the same with one isotope of each element, and 2% lower by relaxation times, which treat every collision as resisting the flow. Tunnelling between modes gives 35% of it, or 0.17 W/(m K), which is left out of the shares of the heat above. Our own correction for the longest sound waves, which phono3py's mesh samples poorly, gives 6% of the conductivity. In grains of 100 nm, whose walls scatter every phonon, it is 0.44 W/(m K), or 90% as much. That includes 0.17 W/(m K) of tunnelling, which was calculated again with the walls' scattering added to the modes' widths. Of the heat in those grains, tunnelling aside, half is carried below 32 cm⁻¹ and nine tenths below 81, and the lowest three branches carry 62%. With tunnelling, the conductivity within such a grain is 0.36 W/(m K) along a, 0.36 along b and 0.59 along c. Tunnelling isn't calculated again for the mean values without four-phonon scattering and with one isotope of each element, but is held at 0.17 W/(m K).", "By the fitted force constants, the lowest optical mode at Γ is 15 cm⁻¹, moving the atoms mostly along c, with 62% of its kinetic energy on Te and 38% on Pb; and the lowest mode of the waves that double the cell, at M, is 22 cm⁻¹, moving the atoms mostly perpendicular to c, with 78% of its kinetic energy on Pb and 22% on Te. Under 40 cm⁻¹ the fit can be off by tens of cm⁻¹, and can hide a weak instability. A mode can be low because its atoms are heavy, so these shares needn't show which atom is held most loosely.", "At 600 K its phonons are strongly damped. Heat then also shifts their frequencies, which is left out, and can change the value by a third or more.", "Its harmonic spectrum, by frozen waves, leaves it unsettled whether any mode is imaginary. The lowest came out at 4i cm⁻¹ at Γ.", "The remaining notes are on the crystal's structure and ground state.", "The crystal lies 44 meV per atom above another structure of this formula, a measured one (COD 9011358) in space group Fm-3m."]}, "run_times": {"this_property": ["Drawing of randomly displaced supercells: 1 s on 4 vCPUs (AMD EPYC).", "r²SCAN+rVV10 single point, 88 runs: from 8 s (16 atoms, 3×3×3 k-mesh) to 48 s (32 atoms, 45 k-points) on 16 vCPUs, summing to 26 min.", "r²SCAN DFPT permittivity and Born charges with their ground state (4 atoms, 320 k-points, further k-points of its own for the field's response): 45 s on 4 vCPUs (AMD EPYC).", "phono3py and FourPhonon, phonon Boltzmann transport with three-phonon scattering and randomly sampled four-phonon processes, after a fit of force constants to given forces (4 atoms, 3,971 three-phonon q-points): 6.4 min on 16 vCPUs (AMD EPYC).", "Together these used 8.7 vCPU-hours."]}}